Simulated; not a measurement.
{"formula": "LaIn3", "space_group": "Pm-3m", "property": "sound speeds, the Debye temperature, and rough estimates of the thermal conductivity", "method": {"name": "Christoffel's equation for sound, starting from the crystal as relaxed in vdW-DF2", "program": "VASP 6.6.1", "run_in": "vdW-DF2", "by_quantity": ["Debye temperature, longitudinal speed of sound, transverse speed of sound: vdW-DF2, from the elastic constants"], "in_general": "The elastic constants, from strained cells in the ground state's own method, give the speeds and the Debye temperature. Cahill's model gives the conductivity of a glass, and Slack's formula a rough one for the crystal, with no scattering calculated and the anharmonicity guessed from Poisson's ratio. In our test on 51 measured crystals, with r²SCAN's elastic constants, Slack's was typically off by a factor of 2.6, either way. The ground state's own program gives the stresses. Our own scripts fit the elastic constants to them, and apply the published formulas."}, "values": {"longitudinal_sound_speed_of_a_polycrystal_in_km/s": 3.05, "shear_sound_speed_of_a_polycrystal_in_km/s": 1.64, "Debye_mean_of_the_sound_speeds_in_km/s": 1.83, "highest_sound_speed_in_any_direction_in_km/s": 3.12, "lowest_sound_speed_in_any_direction_in_km/s": 1.53, "acoustic_impedance_of_a_polycrystal_in_MRayl": 19.9, "Debye_temperature_from_the_elastic_constants_in_K": 174, "least_lattice_thermal_conductivity_at_300_K_by_Cahill's_model_in_W/(m_K)": 0.35, "lattice_thermal_conductivity_at_300_K_by_Slack's_formula_in_W/(m_K)": null}, "structure": {"cell": {"a": 4.979}, "sites": [["La", "1a", 0, 0, 0], ["In", "3c", 0, 0.5, 0.5]], "relaxed_in": "vdW-DF2", "starting_structure": "a calculated one from the Materials Project"}, "notes_on_the_results": {"notes": ["Sound, from the elastic constants by VASP's vdW-DF2: in a polycrystal 3.05 km/s lengthwise and 1.64 in shear, from a bulk modulus of 37.2 GPa, a shear modulus of 17.6 GPa and a density of 6.50 g/cm³. Its acoustic impedance is 19.9 MRayl.", "The three waves' speeds in km/s are 2.97, 1.73 and 1.73 along a. Over all directions they range from 1.53 to 3.12.", "Debye temperature: 174 K, from a mean speed of 1.83 km/s, which is over the single crystal's directions and weights the slowest waves most.", "Cahill's model gives 0.35 W/(m K) at 300 K for the conductivity that its lattice would have as a glass, which is roughly the least that it could have.", "In vdW-DF2 it is a metal, whose electrons carry and scatter heat, so Slack's estimate is left out."]}, "run_times": {"this_calculation": ["The learned potential PET-OMat, finite-difference Hessian to precondition DFT's relaxation, 2 runs (4 atoms): 1 s each on 4 vCPUs (Intel Xeon).", "VASP, vdW-DF2 relaxation in a fixed cell for the elastic constants, 2 runs (4 atoms, 15×15×15 k-mesh, 1 step): 4.2 to 4.5 min each on 16 vCPUs (AMD EPYC).", "Together these used 2.3 vCPU-hours."]}}